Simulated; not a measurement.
{"step": "Mo(CH3NCH2)(N(CH3)2)* → Mo(N(CH3)2)* + CH3NCH2*", "face": "tetragonal MoSi₂(112)", "about": "Part of a network of reactions for the thermal atomic layer deposition of MoSi2 on itself. The slab was cut from the crystal at rev-vdW-DF2's lattice (a = 3.215, c = 7.867 Å), and is 8.3 Å thick, with its lowest 57% of atoms held and Si outermost. In rev-vdW-DF2 it had the lowest surface energy of 19 endings of 9 low-index faces that aren't polar, each in its smallest cell, at chemical potentials midway between those of the film's equilibria with its two neighbouring solids. In rev-vdW-DF2's tests of this slab with Cl, CO and an adatom, a finer k-mesh than the energies' moved an energy of adsorption by up to 0.02 eV (1.8%), a wider cell (where the site was the same) by 0.03 eV (2.3%), and more held layers by 0.09 eV (7.4%), where the percentages are of those energies' mean size. Its outer atoms shift off their symmetric places, in patterns that lie within 0.02 eV a cell of one another. The film is taken to be this form of the crystal, though it may grow in another, or be amorphous.", "method": "Plane-wave PAW DFT in our DFT code. rev-vdW-DF2 made the structures and vibrations, from starts that learned potentials proposed, and r²SCAN+rVV10, optB88-vdW and RPBE are single points on those structures. optB88-vdW is close kin to rev-vdW-DF2, so their agreement shows little, and RPBE has no dispersion, so it binds large fragments too weakly. A star marks what is adsorbed. Each fragment is alone in its cell on a clean face, where a film that grows is crowded and rough. Energies are electronic, with no zero-point energy unless they say so. The slab is Mo24Si60, with its lowest 48 atoms held, in a cell of 1.24 nm² by 25 Å, with a dipole correction. Its k-mesh is 2×2 shifted for structures and 3×3 for energies, which are extrapolated from a Gaussian smearing of 0.2 eV. Each energy had a search for lower electronic states. rev-vdW-DF2's also tested for a magnet, and the other methods have spin only where it found one. Wavenumbers are with the slab held still, so by the reduced mass the stretch of a bond to one of its atoms is too low, by up to about half where that atom is much the lighter. Reactants and products are each at their lowest found, and apart, from runs that aren't among those timed here. Atoms count as bonded within 1.22 times the sum of their covalent radii plus 0.1 Å, and hollows of different stacking aren't told apart.", "search": "The learned potential PET-MAD began 18 scans and 40 guesses with the bonds half made, and refined the lowest, which it also tried at 24 other places. Another learned potential climbed from 32 copies of the lowest tops. DFT tried 1 of the lowest paths, and a lower one may exist. Moves between sites and conformers are taken to be faster than the step. One calculator jumped between all these structures, which is the likely cause of any warning on its trajectory's energy.", "known_errors": ["Against 15 barriers of small molecules on Ru, Rh, Ir and NiAl, derived from measurements (three are those of functionals that match molecular beams, one of them RPBE), the mean absolute error was 0.41 eV (46% of the mean size) in rev-vdW-DF2, 0.50 (55%) in r²SCAN+rVV10, 0.35 (39%) in optB88-vdW and 0.16 (18%) in RPBE. On average rev-vdW-DF2 put the 7 from the gas 0.56 eV (77%) too low, the 5 splittings on the surface 0.29 eV (31%) too low and the 3 recombinations 0.28 eV (22%) too high. In rev-vdW-DF2, 29 differences between them of over 0.2 eV (0.87 on average) were 58% off, and 86% had the right sign. So rev-vdW-DF2 missed our pass mark (0.2 eV and 25%, with differences under 50% off and 85% right in sign). RPBE met it. Trends between faces are barely tested. No measured case had a halogen, a precursor or a large ligand, or was on Mo or a silicide.", "In all 26 whole reactions that were checked against tabulated enthalpies (of metal halides, carbonyls and RuO₄), all four methods put the way from the gaseous precursor to the film too far uphill, by a mean 1.6 to 1.9 eV a molecule (47% to 57% of the mean size). Their spread doesn't show this error, and how it's shared among the steps is unknown.", "A random 162 steps were searched again on PET-MAD alone, about three times as hard and from another seed. In rev-vdW-DF2 its top was over 0.1 eV lower (about 14% of a typical barrier) in 24, and that much higher in 11. Only 10 of the lower ones were converged saddles that lead to the products, and those were at most 0.5 eV lower.", "As a test of the program alone, VASP made r²SCAN+rVV10 single points on the same structures for 1099 steps of smaller fragments without spin. Its barriers differed from our DFT code's by a mean 0.004 eV (0.6% of their mean size), and by at most 0.03."], "outcome": "The top is a saddle that was converged on DFT's forces, with a negative curvature along its mode. DFT relaxations from its two sides gave the structures before and after it. Those could stop at 0.05 eV/Å, so either may be a shelf and no true minimum.", "top_above_the_reactants_eV": {"rev-vdW-DF2": 1.28, "r²SCAN+rVV10": 1.38, "optB88-vdW": 1.24, "RPBE": 1.07, "range": "0.31 eV, 25% of their mean size (0.14 eV without RPBE)"}, "reaction_energy_eV": {"rev-vdW-DF2": 0.5, "r²SCAN+rVV10": 0.45, "optB88-vdW": 0.47, "RPBE": 0.33, "range": "0.17 eV, 39% of their mean size (0.05 eV without RPBE)", "signs": "agree"}, "rates": {"about": "By transition-state theory, at kT/h over the highest in free energy of the top and the two sides, with no tunnelling, diffusion or count of equivalent paths. Where two fragments meet, a constant is per site, and is to be multiplied by both coverages. The adsorbate's atoms vibrate harmonically on a rigid slab, with imaginary modes and those under 50 cm⁻¹ raised to that, which understates the entropy of what is loosely bound.", "°C": [200, 300, 400], "forward": {"rev-vdW-DF2_zero_point_change_to_the_top_eV": -0.06, "rev-vdW-DF2_prefactor_over_the_top_at_300_°C_per_s": "7.8e+13", "log10_rate_constant_per_s": {"rev-vdW-DF2": [0.8, 3.1, 4.8], "r²SCAN+rVV10": [-0.2, 2.3, 4.1], "optB88-vdW": [1.2, 3.5, 5.1], "RPBE": [3.1, 5.0, 6.4], "range": [3.3, 2.7, 2.3], "range_without_RPBE": [1.4, 1.2, 1.0]}}, "backward": {"rev-vdW-DF2_zero_point_change_to_the_top_eV": -0.05, "rev-vdW-DF2_prefactor_over_the_top_at_300_°C_per_s": "4.5e+13", "log10_rate_constant_per_s": {"rev-vdW-DF2": [5.8, 7.2, 8.2], "r²SCAN+rVV10": [4.2, 6.0, 7.2], "optB88-vdW": [5.9, 7.3, 8.3], "RPBE": [6.3, 7.7, 8.6], "range": [2.1, 1.7, 1.4], "range_without_RPBE": [1.7, 1.3, 1.1]}}}, "in_rev-vdW-DF2": {"apart": {"Mo(CH3NCH2)(N(CH3)2)*": "Mo to 2 Mo and 5 Si; N to 1 Si (×2)", "Mo(N(CH3)2)*": "Mo to 2 Mo and 5 Si; N to 1 Si", "CH3NCH2*": "C to 1 Si; N to 1 Si"}, "along_the_path": {"before": {"eV_against_the_top_on_the_structures_mesh": -0.64, "parting_Mo1–N5_Å": 2.22, "bonded": "Mo to 2 Mo and 5 Si; N to 1 Si"}, "top": {"eV_against_the_top_on_the_structures_mesh": 0.0, "parting_Mo1–N5_Å": 2.71, "bonded": "Mo to 2 Mo and 5 Si; N to 1 Si"}, "after": {"eV_against_the_top_on_the_structures_mesh": -0.27, "parting_Mo1–N5_Å": 3.37, "bonded": "Mo to 2 Mo and 5 Si; N to 1 Si"}}, "at_the_top": {"bonds_to_the_slab_Å": {"Mo1–Si(s)": [2.5, 2.53, 2.54, 2.62, 2.65], "Mo1–Mo(s)": [3.23, 3.35], "N5–Si(s)": [1.86]}, "own_bonds_Å": {"C2–N5": 1.32, "N5–C6": 1.47, "Mo1–N14": 1.99, "C10–N14": 1.45, "N14–C15": 1.45}, "bader_charge_e": -0.21, "bader_charges_e": {"Mo1": 0.6, "C2": 0.44, "N5": -1.39, "C6": 0.31, "C10": 0.32, "N14": -1.06, "C15": 0.34}, "work_function_eV": {"clean": 4.58, "with_it": 3.47}, "d_band_centre_of_the_bonded_atoms_when_clean_eV": -0.28, "largest_move_of_a_slab_atom_Å": 0.24, "wavenumbers_cm-1": "105i 53 69 81 111 131 141 160 168 179 204 241 244 259 291 297 307 368 518 519 574 765 906 917 1031 1048 1065 1086 1093 1148 1214 1220 1336 1380 1386 1400 1404 1419 1425 1430 1432 1446 1476 2838 2850 2881 2891 2934 2939 2999 3007 3030 3037 3148", "structure_Å": "Mo1 0.00 0.00 0.85; C2 2.00 -1.46 2.53; H3 1.96 -1.33 3.61; H4 2.81 -1.04 1.93; N5 1.10 -2.23 1.93; C6 0.16 -3.00 2.76; H7 0.61 -3.99 2.95; H8 -0.02 -2.49 3.71; H9 -0.78 -3.15 2.22; C10 -0.15 0.84 3.58; H11 0.04 0.28 4.52; H12 -0.70 1.76 3.84; H13 0.82 1.14 3.16; N14 -0.89 0.03 2.62; C15 -2.21 -0.34 3.10; H16 -2.84 0.55 3.30; H17 -2.72 -0.98 2.37; H18 -2.13 -0.90 4.06; Si(s) 0.15 0.00 -1.77; Mo(s) 2.57 -0.78 -1.16; Mo(s) -0.63 2.44 -1.16; Si(s) -1.45 -1.62 -0.47; Si(s) 1.70 1.51 -0.26; Si(s) 1.00 -2.33 0.07; Si(s) -2.18 0.85 -0.04"}}, "run_times": ["a search for a fragment's poses with the learned potential PET-MAD (102 atoms): 1,200 s on 16 vCPUs (AMD EPYC).", "a search for a step's saddles with the learned potential PET-MAD (102 atoms): 2,614 s on 16 vCPUs (AMD EPYC).", "rev-vdW-DF2 search for a saddle and its ends in our DFT code, with the learned potential PET-MAD choosing the steps, 2 runs (102 atoms): 1,055 to 1,115 s each on 16 vCPUs (AMD EPYC).", "rev-vdW-DF2 relaxation of a slab in our DFT code (84 atoms): 23 s on 16 vCPUs (AMD EPYC).", "rev-vdW-DF2 single point on a slab in our DFT code, with a search for lower electronic states, 3 runs (84 to 102 atoms): 16 to 403 s each on 16 vCPUs (AMD EPYC).", "r²SCAN+rVV10 single point on a slab in our DFT code, with a search for lower electronic states, 2 runs (84 to 102 atoms): 92 to 192 s each on 16 vCPUs (AMD EPYC).", "optB88-vdW single point on a slab in our DFT code, with a search for lower electronic states, 2 runs (84 to 102 atoms): 29 to 84 s each on 16 vCPUs (AMD EPYC).", "RPBE single point on a slab in our DFT code, with a search for lower electronic states, 2 runs (84 to 102 atoms): 41 to 44 s each on 16 vCPUs (AMD EPYC).", "searches for saddles and their ends with a learned potential, and not DFT (102 atoms): 49 s on one shared H100.", "rev-vdW-DF2 force constants of an adsorbate by finite differences in our DFT code, 3 runs (102 atoms): 563 to 805 s each on 16 vCPUs (AMD EPYC)."]}